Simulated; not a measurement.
{"series": "Ions by the loss of F from WFₙ(NH2), in the gas", "what_changes": "the number of F ligands, n", "about": "These values are gathered from the members' own records, and the series may have further members that aren't given here. A pair of members is compared in the methods that have both. The methods disagree on it if two put it in opposite orders, each by more than any stated margin, and it's otherwise too close to tell if one is within that margin. Signs are counted likewise. A percentage is null where the mean size is within the margin. Agreement between methods doesn't show that they're right.", "quantities": [{"quantity": "the threshold at 0 K of dissociative attachment, with the electron on what is lost, in eV", "methods_and_checks": ["A threshold is the least energy that an electron has to bring for the parts at rest, with no barrier or resonance calculated, and a negative one means that the step gives out energy. Single points in PySCF, in a triple-zeta basis with diffuse functions (quadruple zeta for CCSD(T)), on ωB97X-D3(BJ) structures, with a shared spin–orbit shift and, unless the value is vertical, zero-point energy. A member may never have been made. Each ion has the lowest form that any start reached. Other isomers weren't searched for, and may lie lower. Thresholds of attachment aren't checked against measurements."], "members": [{"member": "e⁻ + WF(NH2) → W(NH2) + F⁻", "note": "The methods disagree on the spin of WF(NH2): the quintet is lower in PBE0-D3(BJ) and r²SCAN-D4, by up to 0.37 eV. The relaxed WF(NH2) is taken as the triplet in every method. The methods disagree on the spin of WF(NH2): the singlet is lower in r²SCAN-D4, by up to 0.10 eV. The relaxed WF(NH2) is taken as the triplet in every method. Its own record has more doubts.", "ωB97M-V": 2.8, "PBE0-D3(BJ)": 2.74, "r²SCAN-D4": 2.83, "B2GP-PLYP-D3(BJ)": 2.78, "CCSD(T)": 2.64}, {"member": "e⁻ + WF2(NH2) → WF(NH2) + F⁻", "note": "The methods disagree on the spin of WF2(NH2): the quartet is lower in PBE0-D3(BJ) and r²SCAN-D4, by up to 0.15 eV. The relaxed WF2(NH2) is taken as the doublet in every method. The methods disagree on the spin of WF(NH2): the quintet is lower in PBE0-D3(BJ) and r²SCAN-D4, by up to 0.37 eV. The relaxed WF(NH2) is taken as the triplet in every method. Its own record has more doubts.", "ωB97M-V": 2.36, "PBE0-D3(BJ)": 2.54, "r²SCAN-D4": 2.87, "B2GP-PLYP-D3(BJ)": 2.42, "CCSD(T)": 2.4}, {"member": "e⁻ + WF3(NH2) → WF2(NH2) + F⁻", "note": "The methods disagree on the spin of WF2(NH2): the quartet is lower in PBE0-D3(BJ) and r²SCAN-D4, by up to 0.15 eV. The relaxed WF2(NH2) is taken as the doublet in every method.", "ωB97M-V": 1.85, "PBE0-D3(BJ)": 1.84, "r²SCAN-D4": 2.02, "B2GP-PLYP-D3(BJ)": 1.85, "CCSD(T)": 1.89}, {"member": "e⁻ + WF4(NH2) → WF3(NH2) + F⁻", "ωB97M-V": 1.92, "PBE0-D3(BJ)": 2.14, "r²SCAN-D4": 2.24, "B2GP-PLYP-D3(BJ)": 1.94, "CCSD(T)": 1.84}, {"member": "e⁻ + WF5(NH2) → WF4(NH2) + F⁻", "ωB97M-V": 0.93, "PBE0-D3(BJ)": 1.08, "r²SCAN-D4": 1.45, "B2GP-PLYP-D3(BJ)": 1.06, "CCSD(T)": 1.03}], "agreement": {"margin": 0.05, "all methods": {"on_each_member's_sign": {"agree": 5, "disagree": 0}, "on_each_pair's_order": {"agree": 8, "disagree": 0, "too_close_to_tell": 2}}, "PBE0-D3(BJ) against ωB97M-V": {"on_each_member's_sign": {"agree": 5, "disagree": 0}, "on_each_pair's_order": {"agree": 10, "disagree": 0}, "mean_difference": 0.096, "mean_absolute_difference_as_percent_of_the_mean_size": 6.3, "mean_absolute_difference_in_changes_between_members_as_percent_of_their_mean_size": 17.6}, "r²SCAN-D4 against ωB97M-V": {"on_each_member's_sign": {"agree": 5, "disagree": 0}, "on_each_pair's_order": {"agree": 9, "disagree": 0, "too_close_to_tell": 1}, "mean_difference": 0.31, "mean_absolute_difference_as_percent_of_the_mean_size": 15.7, "mean_absolute_difference_in_changes_between_members_as_percent_of_their_mean_size": 31.1}, "B2GP-PLYP-D3(BJ) against ωB97M-V": {"on_each_member's_sign": {"agree": 5, "disagree": 0}, "on_each_pair's_order": {"agree": 10, "disagree": 0}, "mean_difference": 0.038, "mean_absolute_difference_as_percent_of_the_mean_size": 2.3, "mean_absolute_difference_in_changes_between_members_as_percent_of_their_mean_size": 8.5}, "CCSD(T) against ωB97M-V": {"on_each_member's_sign": {"agree": 5, "disagree": 0}, "on_each_pair's_order": {"agree": 9, "disagree": 0, "too_close_to_tell": 1}, "mean_difference": -0.012, "mean_absolute_difference_as_percent_of_the_mean_size": 4.3, "mean_absolute_difference_in_changes_between_members_as_percent_of_their_mean_size": 15.1}}}, {"quantity": "the threshold at 0 K of dissociative ionisation, in eV", "methods_and_checks": ["A threshold is the least energy that an electron has to bring for the parts at rest, with no barrier or resonance calculated, and a negative one means that the step gives out energy. Single points in PySCF, in a triple-zeta basis with diffuse functions (quadruple zeta for CCSD(T)), on ωB97X-D3(BJ) structures, with a shared spin–orbit shift and, unless the value is vertical, zero-point energy. A member may never have been made. Each ion has the lowest form that any start reached. Other isomers weren't searched for, and may lie lower. The check that follows covers only the members that are marked as within it. On 16 measured thresholds of dissociative ionisation (of halomethanes, three hydrides and three carbonyls), ωB97M-V is off by a mean of 0.25 eV (2.1%), which passes the limit of 3% that was set beforehand, as do its trends."], "members": [{"member": "e⁻ + WF(NH2) → W(NH2)⁺ + F + 2 e⁻", "note": "The methods disagree on the spin of WF(NH2): the quintet is lower in PBE0-D3(BJ) and r²SCAN-D4, by up to 0.37 eV. The relaxed WF(NH2) is taken as the triplet in every method. The methods disagree on the spin of WF(NH2): the singlet is lower in r²SCAN-D4, by up to 0.10 eV. The relaxed WF(NH2) is taken as the triplet in every method.", "ωB97M-V": 13.11, "PBE0-D3(BJ)": 12.57, "r²SCAN-D4": 12.6, "B2GP-PLYP-D3(BJ)": 12.96, "CCSD(T)": 12.88}, {"member": "e⁻ + WF2(NH2) → WF(NH2)⁺ + F + 2 e⁻", "note": "The methods disagree on the spin of WF2(NH2): the quartet is lower in PBE0-D3(BJ) and r²SCAN-D4, by up to 0.15 eV. The relaxed WF2(NH2) is taken as the doublet in every method.", "ωB97M-V": 13.31, "PBE0-D3(BJ)": 13.0, "r²SCAN-D4": 13.19, "B2GP-PLYP-D3(BJ)": 13.24, "CCSD(T)": 13.21}, {"member": "e⁻ + WF3(NH2) → WF2(NH2)⁺ + F + 2 e⁻", "note": "The methods disagree on the spin of WF2(NH2)⁺: the singlet is lower in ωB97M-V, by up to 0.02 eV. The relaxed WF2(NH2)⁺ is taken as the triplet in every method.", "ωB97M-V": 13.04, "PBE0-D3(BJ)": 12.7, "r²SCAN-D4": 12.93, "B2GP-PLYP-D3(BJ)": 12.97, "CCSD(T)": 13.06}, {"member": "e⁻ + WF4(NH2) → WF3(NH2)⁺ + F + 2 e⁻", "ωB97M-V": 13.08, "PBE0-D3(BJ)": 12.91, "r²SCAN-D4": 13.07, "B2GP-PLYP-D3(BJ)": 13.02, "CCSD(T)": 13.08}, {"member": "e⁻ + WF5(NH2) → WF4(NH2)⁺ + F + 2 e⁻", "ωB97M-V": 12.86, "PBE0-D3(BJ)": 12.75, "r²SCAN-D4": 12.93, "B2GP-PLYP-D3(BJ)": 12.85, "CCSD(T)": 12.92}], "agreement": {"margin": 0.05, "all methods": {"on_each_member's_sign": {"agree": 5, "disagree": 0}, "on_each_pair's_order": {"agree": 5, "disagree": 2, "too_close_to_tell": 3}}, "PBE0-D3(BJ) against ωB97M-V": {"on_each_member's_sign": {"agree": 5, "disagree": 0}, "on_each_pair's_order": {"agree": 5, "disagree": 2, "too_close_to_tell": 3}, "mean_difference": -0.294, "mean_absolute_difference_as_percent_of_the_mean_size": 2.2, "mean_absolute_difference_in_changes_between_members_as_percent_of_their_mean_size": 106.2}, "r²SCAN-D4 against ωB97M-V": {"on_each_member's_sign": {"agree": 5, "disagree": 0}, "on_each_pair's_order": {"agree": 5, "disagree": 2, "too_close_to_tell": 3}, "mean_difference": -0.136, "mean_absolute_difference_as_percent_of_the_mean_size": 1.3, "mean_absolute_difference_in_changes_between_members_as_percent_of_their_mean_size": 130.9}, "B2GP-PLYP-D3(BJ) against ωB97M-V": {"on_each_member's_sign": {"agree": 5, "disagree": 0}, "on_each_pair's_order": {"agree": 7, "disagree": 0, "too_close_to_tell": 3}, "mean_difference": -0.072, "mean_absolute_difference_as_percent_of_the_mean_size": 0.6, "mean_absolute_difference_in_changes_between_members_as_percent_of_their_mean_size": 29.9}, "CCSD(T) against ωB97M-V": {"on_each_member's_sign": {"agree": 5, "disagree": 0}, "on_each_pair's_order": {"agree": 6, "disagree": 1, "too_close_to_tell": 3}, "mean_difference": -0.05, "mean_absolute_difference_as_percent_of_the_mean_size": 0.6, "mean_absolute_difference_in_changes_between_members_as_percent_of_their_mean_size": 72.2}}}, {"quantity": "the threshold at 0 K of dissociative attachment, with the electron on what remains, in eV", "methods_and_checks": ["A threshold is the least energy that an electron has to bring for the parts at rest, with no barrier or resonance calculated, and a negative one means that the step gives out energy. Single points in PySCF, in a triple-zeta basis with diffuse functions (quadruple zeta for CCSD(T)), on ωB97X-D3(BJ) structures, with a shared spin–orbit shift and, unless the value is vertical, zero-point energy. A member may never have been made. Each ion has the lowest form that any start reached. Other isomers weren't searched for, and may lie lower. Thresholds of attachment aren't checked against measurements."], "members": [{"member": "e⁻ + WF(NH2) → W(NH2)⁻ + F", "note": "The methods disagree on the spin of WF(NH2): the quintet is lower in PBE0-D3(BJ) and r²SCAN-D4, by up to 0.37 eV. The relaxed WF(NH2) is taken as the triplet in every method. The methods disagree on the spin of WF(NH2): the singlet is lower in r²SCAN-D4, by up to 0.10 eV. The relaxed WF(NH2) is taken as the triplet in every method.", "ωB97M-V": 5.61, "PBE0-D3(BJ)": 5.36, "r²SCAN-D4": 5.43, "B2GP-PLYP-D3(BJ)": 5.67, "CCSD(T)": 5.39}, {"member": "e⁻ + WF2(NH2) → WF(NH2)⁻ + F", "note": "The methods disagree on the spin of WF2(NH2): the quartet is lower in PBE0-D3(BJ) and r²SCAN-D4, by up to 0.15 eV. The relaxed WF2(NH2) is taken as the doublet in every method.", "ωB97M-V": 4.9, "PBE0-D3(BJ)": 4.88, "r²SCAN-D4": 5.27, "B2GP-PLYP-D3(BJ)": 4.97, "CCSD(T)": 4.79}, {"member": "e⁻ + WF3(NH2) → WF2(NH2)⁻ + F", "note": "In the reference determinant of B2GP-PLYP-D3(BJ), WF2(NH2)⁻ is a mixture of spins (⟨S²⟩ is 2.20, against 2.00 for a pure triplet), which makes B2GP-PLYP-D3(BJ) less sure.", "ωB97M-V": 4.48, "PBE0-D3(BJ)": 4.3, "r²SCAN-D4": 4.63, "B2GP-PLYP-D3(BJ)": 4.48, "CCSD(T)": 4.39}, {"member": "e⁻ + WF4(NH2) → WF3(NH2)⁻ + F", "ωB97M-V": 3.82, "PBE0-D3(BJ)": 3.99, "r²SCAN-D4": 4.29, "B2GP-PLYP-D3(BJ)": 3.94, "CCSD(T)": 3.77}, {"member": "e⁻ + WF5(NH2) → WF4(NH2)⁻ + F", "note": "CCSD(T) is unsure, since its triples move it by 0.63 eV for this value.", "ωB97M-V": 2.7, "PBE0-D3(BJ)": 2.92, "r²SCAN-D4": 3.56, "B2GP-PLYP-D3(BJ)": 2.97, "CCSD(T)": 2.81}], "agreement": {"margin": 0.05, "all methods": {"on_each_member's_sign": {"agree": 5, "disagree": 0}, "on_each_pair's_order": {"agree": 10, "disagree": 0}}, "PBE0-D3(BJ) against ωB97M-V": {"on_each_member's_sign": {"agree": 5, "disagree": 0}, "on_each_pair's_order": {"agree": 10, "disagree": 0}, "mean_difference": -0.012, "mean_absolute_difference_as_percent_of_the_mean_size": 3.9, "mean_absolute_difference_in_changes_between_members_as_percent_of_their_mean_size": 18.7}, "r²SCAN-D4 against ωB97M-V": {"on_each_member's_sign": {"agree": 5, "disagree": 0}, "on_each_pair's_order": {"agree": 10, "disagree": 0}, "mean_difference": 0.334, "mean_absolute_difference_as_percent_of_the_mean_size": 9.4, "mean_absolute_difference_in_changes_between_members_as_percent_of_their_mean_size": 34.8}, "B2GP-PLYP-D3(BJ) against ωB97M-V": {"on_each_member's_sign": {"agree": 5, "disagree": 0}, "on_each_pair's_order": {"agree": 10, "disagree": 0}, "mean_difference": 0.104, "mean_absolute_difference_as_percent_of_the_mean_size": 2.4, "mean_absolute_difference_in_changes_between_members_as_percent_of_their_mean_size": 8.7}, "CCSD(T) against ωB97M-V": {"on_each_member's_sign": {"agree": 5, "disagree": 0}, "on_each_pair's_order": {"agree": 10, "disagree": 0}, "mean_difference": -0.072, "mean_absolute_difference_as_percent_of_the_mean_size": 2.7, "mean_absolute_difference_in_changes_between_members_as_percent_of_their_mean_size": 10.4}}}]}